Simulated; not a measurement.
{"formula": "Li3SbO4", "space_group": "P2/c", "property": "large polarons", "method": {"name": "r²SCAN, by Fröhlich's model and Feynman's solution of it, from the band masses, the Born charges and the vibrations at Γ", "program": "dft", "known_error": "In our tests on six simple semiconductors and halides, the electrons' coupling lay within 20% of the value that follows from measurements in five (listed by Devreese, arXiv:cond-mat/0004497) and was half of it in CuCl (whose measured phonon we took from memory), and holes, edges of d or f bands and compounds of Pb, Bi or Po weren't tested."}, "notes": ["Spin–orbit coupling is left out. Where an edge is made of the levels of Sb, other than s levels, it can change that carrier's mass severalfold, and the other values change with the mass.", "Masses are in electron masses, at the polar phonons' energy from each band edge, and α is the Fröhlich coupling. The model leaves out short-range forces, which can trap a carrier whatever its α.", "Here k is in the reciprocal vectors of the cell that is given.", "The remaining notes are on the crystal's structure and ground state.", "The gap in r²SCAN is typically 20 to 30% too narrow, by our tests."], "caution": "Some of these results are doubtful; see the notes after them.", "structure": {"cell": {"a": 5.113, "b": 6.079, "c": 5.113, "beta": 108.54}, "sites": [["Li", "2e", 0, 0.0709, 0.25], ["Li", "2e", 0, 0.6469, 0.25], ["Li", "2f", 0.5, 0.8891, 0.25], ["Sb", "2f", 0.5, 0.3555, 0.25], ["O", "4g", 0.255, 0.1386, 0.0227], ["O", "4g", 0.2762, 0.3977, 0.5061]], "relaxed_in": "r²SCAN", "starting_structure": "a measured one from the Crystallography Open Database"}, "values": {"electron_frohlich_coupling": 2.35, "electron_polaron_binding_meV": 187, "electron_polaron_mass_m_e": 0.94, "hole_frohlich_coupling": null, "hole_polaron_binding_meV": null, "hole_polaron_mass_m_e": null, "mean_longitudinal_polar_phonon_meV": 77}, "ground_state": {"method": "r²SCAN", "program": "dft", "energy_above_hull_meV_per_atom": 0, "magnetic_order": "none"}, "notes_on_the_results": {"notes": ["ε∞ is 3.28 and ε₀ is 12.8, and 1/ε∞ − 1/ε₀, as a mean over directions, is 0.227. The longitudinal polar modes that screen most lie between 53 and 95 meV.", "Electrons, at Γ: the conductivity mass is 0.59, and α uses ⟨√m⟩² = 0.59. Summed over the polar modes, α is 2.35, and with a mean phonon of 77 meV the length √(ħ/2mω) is 9.1 Å. The polaron is bound by 187 meV, and its mass is 0.94.", "Holes, at the zone-boundary point k = (0, 0.5, 0): the conductivity mass is 2.3, and α uses ⟨√m⟩² = 4.1. Summed over the polar modes, α is 6.14, and with a mean phonon of 77 meV the length √(ħ/2mω) is 3.5 Å. The polaron is bound by 534 meV, and its mass is 300. With the band's anisotropy, the coupling is taken to add to the polaron's mass as α = 10.27 would in a round band. By direction and band, the masses run from about 0.83 to 20 or more, so one mass stands for them only roughly. The polaron's binding and mass are unsure, since so strongly coupled a carrier may well trap itself and hop, which a large polaron's model doesn't describe. None of these numbers for the holes counts as a value, since in r²SCAN another valley at a point near k = (0.26, 0.5, −0.39), or a flat stretch of the band, lies within 0.05 eV of their edge, and the model leaves that out."]}, "run_times": {"this_property": ["r²SCAN DFPT Γ-point phonons, permittivity and Born charges with their ground state (16 atoms, 60 k-points, further k-points of its own for the field's response): 26 s on 16 vCPUs (AMD EPYC).", "r²SCAN single point with band energies, 2 runs (16 atoms, 60 k-points, bands at 105 k-points): 8 s each on 16 vCPUs (AMD EPYC).", "r²SCAN single point with band energies (16 atoms, 60 k-points, bands at 10 k-points): 9 s on 4 vCPUs (AMD EPYC).", "Together these used 12 vCPU-minutes."]}}